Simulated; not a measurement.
{"formula": "Ba2NpRuO6", "space_group": "Fm-3m", "property": "magnetic ground state among collinear orders", "method": {"name": "r²SCAN", "program": "dft", "known_error": "On compounds of Ce, Yb and the actinides in our tests, it told rightly whether a magnet has a net moment or is an antiferromagnet in 29 of 41, and gave moments to 30 of 43 that have no magnetic order."}, "notes": ["The moments are spins alone, and a site's is that within a sphere whose radius is about 0.4 of its atom's shortest bond. That holds only a third to three quarters of a 4d or 5d ion's spin.", "The values with spin–orbit coupling rest on a further run, with no atom moved and the spins started along c. All the others leave it out. A small change in an actinide's spin doesn't show that the coupling matters little.", "A partly filled 5f shell has several states in r²SCAN, and a calculation can end in one that is up to 0.1 eV per atom above the lowest, with another gap and another ranking of the magnetic orders.", "The moments on neptunium are the spins alone, without the orbital moment, which opposes the spin and is usually as large or larger. The real moments on neptunium, and their order, may be quite different, or they may vanish.", "r²SCAN puts the filled 5f levels of neptunium too high and the empty ones too low, so the real gap may be much wider than r²SCAN's, as it was by 1.5 to 2 eV in our tests of three dioxides.", "With spin–orbit coupling a gap in r²SCAN is usually too narrow, so it needn't be nearer the real one than the gap without.", "The magnetic orders were compared without spin–orbit coupling, which is strong on Ru, and can change which is lowest."], "caution": "Some of these results are doubtful; see the notes after them.", "values": {"magnetic_order": "ferrimagnetic", "kind_of_order_is_decided_in_this_method": true, "net_moment_μB_per_formula_unit": 1.0, "magnetisation_T": 0.081, "site_moments_μB": {"Np": 1.37, "Ru": -0.31, "O": -0.05}, "with_spin_orbit": {"sizes_of_spin_moments_μB": {"Np": 1.2, "Ru": 0.27}, "net_spin_moment_μB_per_formula_unit": 0.91}, "without_it_on_the_same_k_points": {"sizes_of_spin_moments_μB": {"Np": 1.37, "Ru": 0.32}, "net_spin_moment_μB_per_formula_unit": 1.0}, "list_of_orders": [{"order": "parallel spins on Np with Ru opposed", "energy_meV_per_magnetic_atom": 0}, {"order": "spins opposed in 1/4 of the Np–Np pairs at 5.89 Å", "energy_meV_per_magnetic_atom": 5.0}, {"order": "spins opposed in 2/3 of the Np–Np pairs at 5.89 Å", "energy_meV_per_magnetic_atom": 6.7}, {"order": "spins opposed in half of the Np–Np pairs at 5.89 Å", "energy_meV_per_magnetic_atom": 7.5}]}, "structure": {"cell": {"a": 8.328}, "sites": [["Ba", "8c", 0.25, 0.25, 0.25], ["Np", "4a", 0, 0, 0], ["Ru", "4b", 0.5, 0.5, 0.5], ["O", "24e", 0.2524, 0, 0]], "relaxed_in": "r²SCAN", "starting_structure": "a calculated one from the Alexandria database"}, "ground_state": {"method": "r²SCAN", "program": "dft", "energy_above_hull_meV_per_atom": 34}, "notes_on_the_results": {"notes": ["By their coarse meshes of k-points, the list's energies can be several meV off.", "The pairs that O bridges at over 140° are Np–O–Ru at 4.16 Å (180°), all opposed.", "This is the lowest state found from six collinear starts. The list's distances and energies, per Np, are from rougher runs with fewer k-points, on the structure relaxed from parallel spins. With the two compared states relaxed and with the full k-points, the best other state of short period whose large spins aren't parallel (spins opposed in half of the pairs at 5.89 Å) lies 7.3 meV per Np higher. An order that turns over less often, as with two layers up and two down, or unevenly, as with one spin in four, lies closer to parallel spins, at +5.6 meV per Np with the full k-points, but isn't counted as the best other state. The gap depends on the magnetic order: on the k-points of the final runs in r²SCAN, an order with opposed spins at +7.3 meV per Np has a gap about 0.4 eV wider than the given order's. The list leaves out the state without moments, which lies at +609."]}}